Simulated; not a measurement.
{"formula": "Ta2NbSb", "space_group": "P4_2/mmc", "property": "plasma frequency and Fermi velocity", "method": {"name": "r²SCAN", "program": "The DFT code and BoltzTraP2 26.3.1", "known_error": "In our tests on 28 metals, its plasma frequencies missed the measured ones by 13% in the median and were mostly too high, most of all in the magnets Fe and FeSn, at 1.7 and 2.6 times the measured."}, "notes": ["BoltzTraP2 interpolated the bands from 896 irreducible k-points. The sums over the Fermi surface are at 300 K, without spin–orbit coupling. The plasma frequency is Drude's, unscreened. All electrons are taken to have one mean free path λ, which isn't calculated. Correlations that make electrons heavier are left out."], "values": {"plasma_frequency_eV": 2.46, "rms_fermi_velocity_1e5_m_per_s": 3.78, "resistivity_times_mean_free_path_1e-16_ohm_m2": 32.1, "lowest_plasma_frequency_eV": 2.45, "highest_plasma_frequency_eV": 2.47, "resistivity_times_mean_free_path_along_best_axis_1e-16_ohm_m2": 31.1, "resistivity_times_mean_free_path_along_worst_axis_1e-16_ohm_m2": 32.6}, "structure": {"cell": {"a": 5.283, "c": 5.253}, "sites": [["Ta", "4j", 0.2493, 0, 0], ["Nb", "2f", 0.5, 0.5, 0.25], ["Sb", "2c", 0, 0.5, 0]], "relaxed_in": "r²SCAN", "starting_structure": "a calculated one from the Open Quantum Materials Database"}, "ground_state": {"method": "r²SCAN", "program": "dft", "energy_above_hull_meV_per_atom": 1, "magnetic_order": "none"}, "notes_on_the_results": {"notes": ["The plasma frequency is 2.45 eV in the ab plane and 2.47 along c, with a root mean square of 2.46. On their own k-mesh, these sums have 0.30 states per eV and atom at the Fermi level.", "The resistivity times λ is 32.6 × 10⁻¹⁶ Ω m² in the ab plane and 31.1 along c, with a harmonic mean of 32.1."]}, "run_times": {"this_property": ["r²SCAN single point with band energies, 2 runs (8 atoms, 288 k-points): 15 s (bands at 60 k-points) and 20 s (bands at 144 k-points) on 4 vCPUs (AMD EPYC).", "r²SCAN single point with band energies, 5 runs (8 atoms, 288 k-points): from 10 s (bands at 356 k-points) to 15 s (bands at 896 k-points) on 16 vCPUs (AMD EPYC), summing to 64 s.", "BoltzTraP2, band interpolation and Boltzmann transport, 4 runs (8 atoms, 10 bands): from 4 s (60 irreducible k-points) to 8 s (896 irreducible k-points) on 4 vCPUs (AMD EPYC), summing to 21 s.", "Together these used 21 vCPU-minutes."]}}